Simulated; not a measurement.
{"formula": "MoFe2ZnN", "space_group": "P4/mmm", "property": "plasma frequency and Fermi velocity", "method": {"name": "r²SCAN", "program": "The DFT code and BoltzTraP2 26.3.1", "known_error": "In our tests on 28 metals, its plasma frequencies missed the measured ones by 13% in the median and were mostly too high, most of all in the magnets Fe and FeSn, at 1.7 and 2.6 times the measured."}, "notes": ["BoltzTraP2 interpolated the bands from 212 irreducible k-points. The sums over the Fermi surface are at 300 K, without spin–orbit coupling. The plasma frequency is Drude's, unscreened. All electrons are taken to have one mean free path λ, which isn't calculated. Correlations that make electrons heavier are left out.", "These are the figures of the magnetic order that is given, and can change much with that order.", "The remaining notes are on the crystal's structure and ground state.", "r²SCAN can give a metal moments that are too large, or that the real one lacks, and can choose the wrong order.", "r²SCAN puts the magnetic metals Cr, Fe and Co too low in energy beside many of their compounds, so this crystal's energy above the hull may be too high."], "caution": "The crystal's structure or ground state is in some doubt; see the notes after the results.", "values": {"plasma_frequency_eV": 3.51, "rms_fermi_velocity_1e5_m_per_s": 3.35, "resistivity_times_mean_free_path_1e-16_ohm_m2": 14.3, "lowest_plasma_frequency_eV": 2.86, "highest_plasma_frequency_eV": 4.55, "resistivity_times_mean_free_path_along_best_axis_1e-16_ohm_m2": 9.06, "resistivity_times_mean_free_path_along_worst_axis_1e-16_ohm_m2": 20.1}, "structure": {"cell": {"a": 3.827, "c": 4.068}, "sites": [["Mo", "1a", 0, 0, 0], ["Fe", "2e", 0, 0.5, 0.5], ["Zn", "1c", 0.5, 0.5, 0], ["N", "1b", 0, 0, 0.5]], "relaxed_in": "r²SCAN", "starting_structure": "a calculated one from the Alexandria database"}, "ground_state": {"method": "r²SCAN", "program": "dft", "energy_above_hull_meV_per_atom": 137, "magnetic_order": "antiferromagnetic"}, "notes_on_the_results": {"notes": ["The plasma frequency is 2.86 eV in the ab plane and 4.55 along c, with a root mean square of 3.51. On their own k-mesh, these sums have 0.50 states per eV and atom at the Fermi level.", "The resistivity times λ is 20.1 × 10⁻¹⁶ Ω m² in the ab plane and 9.06 along c, with a harmonic mean of 14.3.", "The remaining notes are on the crystal's structure and ground state.", "In its magnetic order, a distortion shifts atoms by up to 0.02 Å, which is averaged out in the structure that is given."]}, "run_times": {"this_property": ["r²SCAN single point with band energies, 5 runs (20 atoms, 384 k-points, spin-polarised): from 29 s (bands at 40 k-points) to 82 s (bands at 320 k-points) on 16 vCPUs (AMD EPYC), summing to 4.4 min.", "BoltzTraP2, band interpolation and Boltzmann transport, 3 runs (20 atoms, 16 bands): from 6 s (40 irreducible k-points) to 6 s (212 irreducible k-points) on 4 vCPUs (AMD EPYC), summing to 18 s.", "Together these used 72 vCPU-minutes."]}}